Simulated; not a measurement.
{"material": "amorphous Al₆₇Si₃₃ oxide", "family": "silicate glasses and oxynitrides", "design": {"base": "Al", "second": "Si", "second_percent": 33, "third": null, "third_percent": 0, "fourth": null, "fourth_percent": 0, "nitrogen": 0}, "nominal_atomic_percent": {"Al": 25.14, "O": 62.48, "Si": 12.38}, "method": "One cell of this glass, which learned potentials quenched from the melt and DFT then relaxed. One cell's values scatter about the glass's. Springs kept the hot anions from pairing. So fast a quench leaves more disorder than a real glass has, and the composition may really crystallise or unmix. VASP then calculated the cells in r²SCAN+rVV10 at one k-point, without spin. A cell counts as relaxed if no force is over 0.15 eV/Å. A learned potential proposes how the ions follow a strain or a field, and directions in which it slides are pinned. That can leave one cell's modulus a fifth too high. The moduli are Voigt's averages, an upper bound. Neighbours are counted within 1.32 times the cation's usual distance to its three nearest anions, and their means are over the cations. The mean bond length averages each kind of bond's median. The formation energy is from the elements' crystals and molecules, whose runs had their own cutoff and k-meshes, with no correction. The electrons' responses are plain r²SCAN's. The spectrum is of independent electrons on a finer mesh, with the empty bands raised by HSE06's shift. Tauc's line is fitted where α is 30,000 to 200,000 per cm, and no gap is given where it ends well below the cells' lowest transitions. The index is at 633 nm, from ε∞ in a finite field, with that spectrum's dispersion.", "check_against_measurements": {"summary": "Against measurements on dense films and bulk glasses of oxides and oxynitrides, this method's mean error, and its root-mean-square error in a change, were: density 1% low and 5% (45 cases); Young's modulus 18% low and 21% (29 cases); index 1% high and 3% (34 cases); dielectric constant κ 3% low and 37% (76 cases); Tauc gap 13% low and 23% (31 cases, and 1 with no value). Over amorphous materials of all sorts, they were 1% high and 2% for 50 bond lengths, and 1% high and 13% for 53 coordination numbers. No formation energy or thermal conductivity was compared.", "properties": {"density": {"bar": "met", "least_change_taken_as_resolved": "12%"}, "Young's modulus": {"bar": "missed, with an error in a change of 21% (23% among films), against a bar of 11% and 64% for predicting no change", "least_change_taken_as_resolved": "26%"}, "refractive index": {"bar": "missed, with an error in a change of 4.1% among films, against a bar of 3.5% and 19% for predicting no change", "least_change_taken_as_resolved": "7%"}, "dielectric constant κ": {"bar": "missed, with an error in a change of 37% (45% among films), against a bar of 15% and 90% for predicting no change", "least_change_taken_as_resolved": "57%"}, "Tauc gap": {"bar": "missed, with an error in a change of 23%, against a bar of 9% and 39% for predicting no change", "least_change_taken_as_resolved": "26%"}, "mean bond length": {"bar": "missed, with an error in a change of 2.7% among films, against a bar of 2% and 22% for predicting no change", "least_change_taken_as_resolved": "4%"}, "mean coordination number": {"bar": "missed, with an error in a change of 13% (15% among films), against a bar of 10% and 69% for predicting no change", "least_change_taken_as_resolved": "17%"}}}, "atoms_in_the_cell": {"Al": 26, "O": 65, "Si": 13}, "density_g_per_cm3": 2.84, "youngs_modulus_gpa": 107.713, "mean_coordination": 4.333, "mean_bond_length_angstrom": 1.76, "formation_energy_ev_per_atom": -3.081, "static_dielectric_constant": 6.793, "refractive_index": 1.611, "tauc_gap_ev": 5.856, "bulk_modulus_gpa": 83.784, "shear_modulus_gpa": 41.888, "electronic_dielectric_constant": 2.56, "hse06_gap_between_levels_at_gamma_ev": 5.211, "failures": [], "structure_from_the_learned_potential": {"cubic_cell_side_angstrom": 10.732, "positions_angstrom": {"Al": [[3.195, 10.337, 3.998], [0.021, 9.32, 4.425], [0.542, 3.755, 10.072], [3.19, 7.299, 4.963], [5.815, 9.028, 4.866], [10.54, 2.856, 2.183], [7.803, 4.113, 1.809], [7.035, 6.717, 3.353], [5.266, 2.277, 7.777], [0.963, 10.42, 1.847], [2.747, 8.78, 10.353], [1.338, 7.402, 2.278], [4.322, 8.288, 7.658], [2.74, 0.565, 8.708], [4.041, 7.571, 2.354], [9.228, 9.367, 7.311], [5.405, 2.033, 4.909], [6.749, 0.006, 10.636], [9.296, 0.862, 0.971], [3.493, 3.907, 8.703], [7.147, 6.732, 6.599], [1.882, 9.433, 6.827], [9.29, 4.875, 8.464], [3.76, 0.662, 1.043], [4.933, 4.62, 5.439], [6.175, 5.647, 8.811]], "O": [[5.269, 4.057, 8.672], [1.103, 4.42, 5.713], [0.069, 7.526, 4.893], [0.401, 8.49, 7.237], [5.346, 6.22, 2.776], [5.993, 6.433, 10.324], [9.306, 9.877, 3.649], [5.874, 0.696, 8.705], [8.225, 1.038, 10.172], [5.346, 9.44, 6.581], [8.421, 5.525, 1.049], [2.659, 7.921, 1.171], [3.257, 9.848, 7.917], [6.69, 10.056, 3.836], [9.508, 1.388, 7.756], [6.716, 5.012, 5.825], [3.539, 2.125, 8.462], [2.6, 6.881, 3.379], [4.188, 8.133, 9.514], [1.162, 8.472, 9.773], [4.291, 0.827, 4.406], [0.199, 6.316, 1.632], [0.355, 3.786, 8.235], [6.063, 1.263, 6.438], [7.955, 10.513, 1.5], [4.187, 8.69, 4.047], [4.19, 6.074, 5.456], [2.794, 10.639, 10.399], [8.422, 3.409, 8.9], [8.873, 2.724, 1.615], [2.411, 4.02, 10.098], [10.595, 3.752, 3.592], [1.285, 0.478, 7.574], [4.686, 3.138, 6.272], [10.109, 10.323, 6.02], [8.819, 7.67, 6.651], [0.039, 1.146, 2.145], [0.76, 8.969, 2.801], [2.904, 7.949, 6.551], [6.623, 9.109, 9.965], [10.433, 2.177, 10.168], [5.403, 0.595, 0.765], [2.636, 5.068, 7.737], [7.054, 2.699, 4.519], [0.201, 2.023, 5.606], [6.105, 3.926, 1.564], [6.695, 7.468, 4.977], [5.662, 6.967, 7.623], [1.781, 9.902, 5.041], [3.531, 4.81, 1.664], [4.791, 3.816, 3.849], [9.511, 7.705, 10.65], [7.792, 5.023, 3.508], [10.544, 10.165, 0.494], [0.975, 3.705, 1.165], [7.781, 8.01, 2.532], [5.134, 8.36, 1.253], [3.203, 2.273, 1.24], [10.232, 5.244, 10.016], [7.817, 5.771, 8.081], [9.144, 4.039, 5.7], [9.576, 9.641, 8.953], [7.675, 9.999, 7.15], [10.63, 5.942, 7.315], [2.701, 10.62, 2.303]], "Si": [[6.284, 10.649, 7.308], [9.112, 1.998, 9.192], [10.407, 7.314, 6.421], [9.747, 6.251, 0.563], [5.613, 7.989, 10.499], [7.931, 9.597, 2.892], [1.155, 4.814, 7.26], [2.614, 3.684, 0.979], [7.709, 4.088, 4.895], [10.612, 3.527, 5.133], [10.668, 0.933, 6.75], [4.971, 4.611, 2.443], [10.396, 8.953, 10.102]]}}, "structure_relaxed_by_dft": {"cubic_cell_side_angstrom": 10.72, "positions_angstrom": {"Al": [[3.194, 10.327, 3.998], [0.019, 9.31, 4.413], [0.551, 3.744, 10.051], [3.189, 7.293, 4.963], [5.81, 9.017, 4.869], [10.521, 2.856, 2.174], [7.786, 4.102, 1.801], [7.023, 6.708, 3.348], [5.275, 2.267, 7.779], [0.962, 10.413, 1.843], [2.734, 8.768, 10.341], [1.337, 7.391, 2.279], [4.315, 8.273, 7.662], [2.716, 0.568, 8.702], [4.033, 7.566, 2.351], [9.227, 9.352, 7.299], [5.403, 2.036, 4.906], [6.735, 0.021, 10.597], [9.279, 0.861, 0.977], [3.502, 3.895, 8.696], [7.138, 6.726, 6.594], [1.877, 9.423, 6.822], [9.28, 4.878, 8.458], [3.746, 0.661, 1.046], [4.933, 4.617, 5.445], [6.172, 5.64, 8.809]], "O": [[5.276, 4.049, 8.67], [1.124, 4.423, 5.707], [0.083, 7.514, 4.886], [0.389, 8.482, 7.229], [5.34, 6.217, 2.775], [5.983, 6.426, 10.324], [9.294, 9.878, 3.638], [5.904, 0.693, 8.707], [8.214, 1.039, 10.16], [5.335, 9.422, 6.582], [8.409, 5.505, 1.032], [2.655, 7.904, 1.166], [3.246, 9.839, 7.918], [6.679, 10.042, 3.832], [9.481, 1.397, 7.73], [6.712, 5.01, 5.818], [3.546, 2.112, 8.458], [2.598, 6.882, 3.382], [4.184, 8.132, 9.513], [1.151, 8.463, 9.758], [4.275, 0.839, 4.407], [0.191, 6.315, 1.63], [0.366, 3.77, 8.22], [6.052, 1.248, 6.428], [7.933, 10.5, 1.489], [4.183, 8.686, 4.054], [4.185, 6.065, 5.445], [2.771, 10.63, 10.394], [8.414, 3.414, 8.899], [8.852, 2.709, 1.612], [2.418, 3.994, 10.088], [10.586, 3.759, 3.579], [1.274, 0.484, 7.563], [4.691, 3.135, 6.277], [10.102, 10.31, 6.002], [8.808, 7.65, 6.635], [0.046, 1.151, 2.145], [0.761, 8.96, 2.792], [2.892, 7.934, 6.552], [6.621, 9.102, 9.949], [10.43, 2.164, 10.151], [5.385, 0.591, 0.744], [2.646, 5.074, 7.748], [7.061, 2.684, 4.525], [0.211, 2.028, 5.589], [6.088, 3.927, 1.554], [6.69, 7.46, 4.973], [5.652, 6.96, 7.623], [1.781, 9.885, 5.037], [3.516, 4.811, 1.676], [4.795, 3.807, 3.854], [9.484, 7.692, 10.619], [7.783, 5.017, 3.499], [10.519, 10.152, 0.504], [0.963, 3.705, 1.157], [7.781, 7.995, 2.525], [5.133, 8.363, 1.266], [3.187, 2.269, 1.264], [10.234, 5.238, 9.998], [7.811, 5.771, 8.075], [9.147, 4.052, 5.694], [9.562, 9.648, 8.937], [7.673, 9.971, 7.105], [10.621, 5.929, 7.311], [2.7, 10.597, 2.303]], "Si": [[6.29, 10.628, 7.299], [9.1, 1.996, 9.179], [10.397, 7.296, 6.411], [9.733, 6.242, 0.553], [5.61, 7.985, 10.498], [7.918, 9.587, 2.88], [1.168, 4.81, 7.258], [2.603, 3.68, 0.987], [7.708, 4.081, 4.89], [10.615, 3.537, 5.121], [10.648, 0.94, 6.731], [4.96, 4.609, 2.446], [10.372, 8.949, 10.091]]}}, "run_times": ["melt and quench on the learned potential PET-MAD-S 1.6, 4 runs (96 to 101 atoms): 2,805 to 3,543 s each on 4 vCPUs (Intel Xeon).", "r²SCAN+rVV10 relaxation in VASP, 6 runs (96 to 104 atoms): 166 to 323 s each on 16 vCPUs (AMD EPYC, Intel Xeon).", "r²SCAN response to a field in VASP, 4 runs (96 to 104 atoms): 669 to 957 s each on 16 vCPUs (AMD EPYC, Intel Xeon).", "r²SCAN+rVV10 force constants in VASP, 4 runs (96 to 104 atoms): 346 to 507 s each on 16 vCPUs (AMD EPYC).", "r²SCAN+rVV10 elastic constants in VASP, 6 runs (96 to 104 atoms): 519 to 802 s each on 16 vCPUs (AMD EPYC, Intel Xeon).", "HSE06 levels in VASP, 4 runs (96 to 104 atoms): 107 to 150 s each on 16 vCPUs (AMD EPYC, Intel Xeon).", "r²SCAN optical spectrum in VASP, 4 runs (96 to 104 atoms): 304 to 625 s each on 16 vCPUs (AMD EPYC, Intel Xeon).", "r²SCAN response to a field in VASP (again, by damped steps, as the Born charges had missed their sum rule) (101 atoms): 939 s on 16 vCPUs (Intel Xeon).", "melt and quench on the learned potential PET-MAD-S 1.6 (with VASP's single points, to correct its pressure), 2 runs (104 atoms): 7,001 to 7,084 s each on 4 vCPUs (AMD EPYC)."]}